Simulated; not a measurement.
{"formula": "Zr3Ru2Zn", "space_group": "P4/mmm", "property": "Bader charges", "method": {"name": "r²SCAN, with Bader's analysis of the density", "program": "our DFT code", "known_error": "In our tests on over 100 crystals, our DFT code's and VASP's mean charges of an element differed by 0.01 e in the median, and by about 0.3 e at most, in perchlorates, where our DFT code's match a calculation with all the electrons."}, "notes": ["Sites are numbered by element in the order of the structure's list, and are given only where an element's atoms differ by 0.05 e or more.", "A Bader charge is not an oxidation state: in a salt it's usually smaller, and in an alloy it also counts how the atoms share the space.", "Our own script averages the atoms' charges, and gives any maximum of the density on a bond between two like atoms of a non-metal or metalloid to those atoms.", "Electrons between the atoms, as in an electride, count as an atom's unless the density has a maximum there."], "values": {"mean_charges_e": {"Zr": 1.44, "Ru": -1.63, "Zn": -1.06}, "charges_of_unlike_sites_e": {"Zr1": 1.55, "Zr2": 1.39}, "mean_basin_volumes_Å3": {"Zr": 14.1, "Ru": 22.2, "Zn": 19.3}}, "structure": {"cell": {"a": 3.278, "c": 9.856}, "sites": [["Zr", "1a", 0, 0, 0], ["Zr", "2g", 0, 0, 0.328], ["Ru", "2h", 0.5, 0.5, 0.1652], ["Zn", "1d", 0.5, 0.5, 0.5]], "relaxed_in": "r²SCAN", "starting_structure": "a calculated one from the Open Quantum Materials Database"}, "ground_state": {"method": "r²SCAN", "program": "our DFT code", "energy_above_hull_meV_per_atom": 12, "magnetic_order": "none"}, "run_times": {"this_property": ["Our DFT code, r²SCAN single point with Bader charges (6 atoms, 864 k-points): 12 s on 4 vCPUs (AMD EPYC)."]}}